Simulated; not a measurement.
{"formula": "Nd3CoAlS7", "space_group": "P6_3", "property": "Bader charges", "method": {"name": "r²SCAN, with Bader's analysis of the density", "program": "our DFT code", "known_error": "In our tests on ten compounds of lanthanides with 4f in the core, our DFT code's charge on the lanthanide was 0.03 to 0.08 e higher than VASP's, and no other element's differed by more."}, "notes": ["Sites are numbered by element in the order of the structure's list, and are given only where an element's atoms differ by 0.05 e or more.", "A Bader charge is not an oxidation state: in a salt it's usually smaller, and in an alloy it also counts how the atoms share the space.", "Our own script averages the atoms' charges, and gives any maximum of the density on a bond between two like atoms of a non-metal or metalloid to those atoms.", "The remaining notes are on the crystal's structure and ground state.", "Nd is calculated as trivalent, with its 4f electrons held in the core, so their moment and levels are left out. Its PAW file is pslibrary's, regenerated with an added f projector that was set by agreement with VASP.", "r²SCAN can choose the wrong magnetic order, or give one to a crystal that really has none."], "caution": "The crystal's structure or ground state is in some doubt; see the notes after the results.", "values": {"mean_charges_e": {"Nd": 1.99, "Co": 0.95, "Al": 2.36, "S": -1.33}, "charges_of_unlike_sites_e": {"S1": -1.42, "S2": -1.21, "S3": -1.41}, "mean_basin_volumes_Å3": {"Nd": 18.7, "Co": 10.8, "Al": 4.9, "S": 27.3}}, "structure": {"cell": {"a": 9.903, "c": 6.196}, "sites": [["Nd", "6c", 0.153, 0.3765, 0], ["Co", "2a", 0, 0, 0.3145], ["Al", "2b", "1/3", "2/3", 0.4237], ["S", "2b", "1/3", "2/3", 0.7826], ["S", "6c", 0.0961, 0.23, 0.5806], ["S", "6c", 0.095, 0.5719, 0.278]], "relaxed_in": "r²SCAN", "starting_structure": "a calculated one from the Materials Project"}, "ground_state": {"method": "r²SCAN", "program": "our DFT code", "energy_above_hull_meV_per_atom": 12, "magnetic_order_without_4f_moments": "antiferromagnetic", "kind_of_order_is_decided_in_this_method": false}, "notes_on_the_results": {"notes": ["The remaining notes are on the crystal's structure and ground state.", "In its magnetic order, a distortion shifts atoms by up to 0.02 Å, which is averaged out in the structure that is given.", "Without a U, the gap in r²SCAN of a compound with moments on an open d shell can be several times too narrow."]}, "run_times": {"this_property": ["Our DFT code, r²SCAN single point with Bader charges (48 atoms, 48 k-points, spin-polarised): 36 min on 32 vCPUs (Intel Xeon)."]}}